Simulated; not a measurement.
{"series": "on several surfaces: a surface X displaces CO from Ru(chd)(CO)₃", "what_changes": "the surface", "about": "These values are gathered from the members' own records, and the series may have further members that aren't given here. A pair of members is compared in the methods that have both. The methods disagree on it if two put it in opposite orders, each by more than any stated margin, and it's otherwise too close to tell if one is within that margin. Signs are counted likewise. A percentage is null where the mean size is within the margin. Agreement between methods doesn't show that they're right.", "quantities": [{"quantity": "the barrier from the lowest earlier minimum on the surface to the saddle, in eV", "methods_and_checks": ["Plane-wave PAW DFT on slabs in the DFT code, with no zero-point terms. A learned potential proposed the structures, r²SCAN+rVV10 converged them, and any other method is a single point on those. This sort of step hasn't been checked against measurements. Where 17 of our saddles' energies from the gas were set against experiments, mostly for small molecules on silicon and metals, r²SCAN+rVV10 was off by 0.38 eV on average (70% of their mean size), and too low in 16. On the same structures the error was 0.30 eV (55%) in rev-vdW-DF2, 0.28 eV (51%) in RPBE. RPBE has no dispersion term, so can put a state that dispersion binds, as it does a large adsorbed molecule, far too high. The methods' agreement is therefore also counted without it."], "members": [{"member": "hydroxylated monoclinic HfO₂(-111), with 2.3 terminal OH and 2.3 bridging OH per nm²", "note": "Its own record lists a doubt. ", "r²SCAN+rVV10": 1.28, "HSE06-D3(BJ)": 1.37, "rev-vdW-DF2": 1.28, "RPBE": 1.54, "ωB97M-V": 1.36}, {"member": "hydroxylated α-Al₂O₃(0001), with 15.3 bridging OH per nm²", "note": "Its value was withheld."}, {"member": "α-cristobalite SiO₂(101) with 4.9 single silanols per nm²", "r²SCAN+rVV10": 1.54, "HSE06-D3(BJ)": 1.58, "rev-vdW-DF2": 1.52, "RPBE": 1.75, "ωB97M-V": 1.42}, {"member": "β-Si₃N₄(0001) with 6.0 NH₂ and 6.0 NH per nm²", "note": "Its own record lists a doubt.", "r²SCAN+rVV10": 1.54, "HSE06-D3(BJ)": 1.58, "rev-vdW-DF2": 1.54, "RPBE": 1.79, "ωB97M-V": 1.54}], "agreement": {"margin": 0.03, "all methods but RPBE": {"on_each_member's_sign": {"agree": 3, "disagree": 0}, "on_each_pair's_order": {"agree": 2, "disagree": 0, "too_close_to_tell": 1}}, "all methods": {"on_each_member's_sign": {"agree": 3, "disagree": 0}, "on_each_pair's_order": {"agree": 2, "disagree": 0, "too_close_to_tell": 1}}, "HSE06-D3(BJ) against r²SCAN+rVV10": {"on_each_member's_sign": {"agree": 3, "disagree": 0}, "on_each_pair's_order": {"agree": 2, "disagree": 0, "too_close_to_tell": 1}, "mean_difference": 0.0567, "mean_absolute_difference_as_percent_of_the_mean_size": 3.9, "mean_absolute_difference_in_changes_between_members_as_percent_of_their_mean_size": 19.2}, "rev-vdW-DF2 against r²SCAN+rVV10": {"on_each_member's_sign": {"agree": 3, "disagree": 0}, "on_each_pair's_order": {"agree": 2, "disagree": 0, "too_close_to_tell": 1}, "mean_difference": -0.00667, "mean_absolute_difference_as_percent_of_the_mean_size": 0.5, "mean_absolute_difference_in_changes_between_members_as_percent_of_their_mean_size": 7.7}, "ωB97M-V against r²SCAN+rVV10": {"on_each_member's_sign": {"agree": 3, "disagree": 0}, "on_each_pair's_order": {"agree": 2, "disagree": 0, "too_close_to_tell": 1}, "mean_difference": -0.0133, "mean_absolute_difference_as_percent_of_the_mean_size": 4.6, "mean_absolute_difference_in_changes_between_members_as_percent_of_their_mean_size": 76.9}, "RPBE against r²SCAN+rVV10": {"on_each_member's_sign": {"agree": 3, "disagree": 0}, "on_each_pair's_order": {"agree": 2, "disagree": 0, "too_close_to_tell": 1}, "mean_difference": 0.24, "mean_absolute_difference_as_percent_of_the_mean_size": 16.5, "mean_absolute_difference_in_changes_between_members_as_percent_of_their_mean_size": 19.2}}}, {"quantity": "the largest rise on the whole way from the reactants to the products, any desorption included, in eV", "methods_and_checks": ["Plane-wave PAW DFT on slabs in the DFT code, with no zero-point terms. A learned potential proposed the structures, r²SCAN+rVV10 converged them, and any other method is a single point on those. This sort of step hasn't been checked against measurements. Where 17 of our saddles' energies from the gas were set against experiments, mostly for small molecules on silicon and metals, r²SCAN+rVV10 was off by 0.38 eV on average (70% of their mean size), and too low in 16. On the same structures the error was 0.30 eV (55%) in rev-vdW-DF2, 0.28 eV (51%) in RPBE. RPBE has no dispersion term, so can put a state that dispersion binds, as it does a large adsorbed molecule, far too high. The methods' agreement is therefore also counted without it."], "members": [{"member": "hydroxylated monoclinic HfO₂(-111), with 2.3 terminal OH and 2.3 bridging OH per nm²", "note": "Its own record lists a doubt. ", "r²SCAN+rVV10": 1.29, "HSE06-D3(BJ)": 1.37, "rev-vdW-DF2": 1.28, "RPBE": 2.05, "ωB97M-V": 1.36}, {"member": "hydroxylated α-Al₂O₃(0001), with 15.3 bridging OH per nm²", "note": "Its value was withheld."}, {"member": "α-cristobalite SiO₂(101) with 4.9 single silanols per nm²", "r²SCAN+rVV10": 1.57, "HSE06-D3(BJ)": 1.58, "rev-vdW-DF2": 1.55, "RPBE": 1.92, "ωB97M-V": 1.42}, {"member": "β-Si₃N₄(0001) with 6.0 NH₂ and 6.0 NH per nm²", "note": "Its own record lists a doubt.", "r²SCAN+rVV10": 1.54, "HSE06-D3(BJ)": 1.58, "rev-vdW-DF2": 1.54, "RPBE": 2.0, "ωB97M-V": 1.54}], "agreement": {"margin": 0.03, "all methods but RPBE": {"on_each_member's_sign": {"agree": 3, "disagree": 0}, "on_each_pair's_order": {"agree": 2, "disagree": 0, "too_close_to_tell": 1}}, "all methods": {"on_each_member's_sign": {"agree": 3, "disagree": 0}, "on_each_pair's_order": {"agree": 0, "disagree": 2, "too_close_to_tell": 1}}, "HSE06-D3(BJ) against r²SCAN+rVV10": {"on_each_member's_sign": {"agree": 3, "disagree": 0}, "on_each_pair's_order": {"agree": 2, "disagree": 0, "too_close_to_tell": 1}, "mean_difference": 0.0433, "mean_absolute_difference_as_percent_of_the_mean_size": 3.0, "mean_absolute_difference_in_changes_between_members_as_percent_of_their_mean_size": 25.0}, "rev-vdW-DF2 against r²SCAN+rVV10": {"on_each_member's_sign": {"agree": 3, "disagree": 0}, "on_each_pair's_order": {"agree": 2, "disagree": 0, "too_close_to_tell": 1}, "mean_difference": -0.01, "mean_absolute_difference_as_percent_of_the_mean_size": 0.7, "mean_absolute_difference_in_changes_between_members_as_percent_of_their_mean_size": 7.1}, "ωB97M-V against r²SCAN+rVV10": {"on_each_member's_sign": {"agree": 3, "disagree": 0}, "on_each_pair's_order": {"agree": 2, "disagree": 0, "too_close_to_tell": 1}, "mean_difference": -0.0267, "mean_absolute_difference_as_percent_of_the_mean_size": 5.0, "mean_absolute_difference_in_changes_between_members_as_percent_of_their_mean_size": 78.6}, "RPBE against r²SCAN+rVV10": {"on_each_member's_sign": {"agree": 3, "disagree": 0}, "on_each_pair's_order": {"agree": 0, "disagree": 2, "too_close_to_tell": 1}, "mean_difference": 0.523, "mean_absolute_difference_as_percent_of_the_mean_size": 35.7, "mean_absolute_difference_in_changes_between_members_as_percent_of_their_mean_size": 146.4}}}, {"quantity": "the saddle's energy from the gas, in eV", "methods_and_checks": ["Plane-wave PAW DFT on slabs in the DFT code, with no zero-point terms. A learned potential proposed the structures, r²SCAN+rVV10 converged them, and any other method is a single point on those. This sort of step hasn't been checked against measurements. Where 17 of our saddles' energies from the gas were set against experiments, mostly for small molecules on silicon and metals, r²SCAN+rVV10 was off by 0.38 eV on average (70% of their mean size), and too low in 16. On the same structures the error was 0.30 eV (55%) in rev-vdW-DF2, 0.28 eV (51%) in RPBE. RPBE has no dispersion term, so can put a state that dispersion binds, as it does a large adsorbed molecule, far too high. The methods' agreement is therefore also counted without it."], "members": [{"member": "hydroxylated monoclinic HfO₂(-111), with 2.3 terminal OH and 2.3 bridging OH per nm²", "note": "Its own record lists a doubt. ", "r²SCAN+rVV10": 0.24, "HSE06-D3(BJ)": 0.34, "rev-vdW-DF2": 0.54, "RPBE": 2.05, "ωB97M-V": 0.34}, {"member": "hydroxylated α-Al₂O₃(0001), with 15.3 bridging OH per nm²", "note": "Its value was withheld."}, {"member": "α-cristobalite SiO₂(101) with 4.9 single silanols per nm²", "r²SCAN+rVV10": 0.89, "HSE06-D3(BJ)": 0.87, "rev-vdW-DF2": 0.97, "RPBE": 1.92, "ωB97M-V": 0.76}, {"member": "β-Si₃N₄(0001) with 6.0 NH₂ and 6.0 NH per nm²", "note": "Its own record lists a doubt.", "r²SCAN+rVV10": 0.95, "HSE06-D3(BJ)": 0.94, "rev-vdW-DF2": 1.03, "RPBE": 2.0, "ωB97M-V": 0.91}], "agreement": {"margin": 0.03, "all methods but RPBE": {"on_each_member's_sign": {"agree": 3, "disagree": 0}, "on_each_pair's_order": {"agree": 3, "disagree": 0}}, "all methods": {"on_each_member's_sign": {"agree": 3, "disagree": 0}, "on_each_pair's_order": {"agree": 1, "disagree": 2}}, "HSE06-D3(BJ) against r²SCAN+rVV10": {"on_each_member's_sign": {"agree": 3, "disagree": 0}, "on_each_pair's_order": {"agree": 3, "disagree": 0}, "mean_difference": 0.0233, "mean_absolute_difference_as_percent_of_the_mean_size": 6.3, "mean_absolute_difference_in_changes_between_members_as_percent_of_their_mean_size": 16.9}, "rev-vdW-DF2 against r²SCAN+rVV10": {"on_each_member's_sign": {"agree": 3, "disagree": 0}, "on_each_pair's_order": {"agree": 3, "disagree": 0}, "mean_difference": 0.153, "mean_absolute_difference_as_percent_of_the_mean_size": 22.1, "mean_absolute_difference_in_changes_between_members_as_percent_of_their_mean_size": 31.0}, "ωB97M-V against r²SCAN+rVV10": {"on_each_member's_sign": {"agree": 3, "disagree": 0}, "on_each_pair's_order": {"agree": 3, "disagree": 0}, "mean_difference": -0.0233, "mean_absolute_difference_as_percent_of_the_mean_size": 13.0, "mean_absolute_difference_in_changes_between_members_as_percent_of_their_mean_size": 32.4}, "RPBE against r²SCAN+rVV10": {"on_each_member's_sign": {"agree": 3, "disagree": 0}, "on_each_pair's_order": {"agree": 1, "disagree": 2}, "mean_difference": 1.3, "mean_absolute_difference_as_percent_of_the_mean_size": 187.0, "mean_absolute_difference_in_changes_between_members_as_percent_of_their_mean_size": 109.9}}}, {"quantity": "the adsorption energy, in eV", "methods_and_checks": ["Plane-wave PAW DFT on slabs in the DFT code, with no zero-point terms. A learned potential proposed the structures, r²SCAN+rVV10 converged them, and any other method is a single point on those. This sort of step hasn't been checked against measurements. Where 17 of our saddles' energies from the gas were set against experiments, mostly for small molecules on silicon and metals, r²SCAN+rVV10 was off by 0.38 eV on average (70% of their mean size), and too low in 16. On the same structures the error was 0.30 eV (55%) in rev-vdW-DF2, 0.28 eV (51%) in RPBE. RPBE has no dispersion term, so can put a state that dispersion binds, as it does a large adsorbed molecule, far too high. The methods' agreement is therefore also counted without it."], "members": [{"member": "hydroxylated monoclinic HfO₂(-111), with 2.3 terminal OH and 2.3 bridging OH per nm²", "note": "Its own record lists a doubt. ", "r²SCAN+rVV10": -1.04, "HSE06-D3(BJ)": -1.02, "rev-vdW-DF2": -0.74, "RPBE": 0.51, "ωB97M-V": -1.01}, {"member": "hydroxylated α-Al₂O₃(0001), with 15.3 bridging OH per nm²", "note": "Its own record lists a doubt. Its path starts with a bond already parted, so its barrier may be only a later part's. Its largest rise ends at a product far above its lowest.", "r²SCAN+rVV10": -0.77, "HSE06-D3(BJ)": -0.85, "rev-vdW-DF2": -0.64, "RPBE": 0.26, "ωB97M-V": -0.8}, {"member": "α-cristobalite SiO₂(101) with 4.9 single silanols per nm²", "r²SCAN+rVV10": -0.65, "HSE06-D3(BJ)": -0.71, "rev-vdW-DF2": -0.55, "RPBE": 0.17, "ωB97M-V": -0.66}, {"member": "β-Si₃N₄(0001) with 6.0 NH₂ and 6.0 NH per nm²", "note": "Its own record lists a doubt.", "r²SCAN+rVV10": -0.59, "HSE06-D3(BJ)": -0.65, "rev-vdW-DF2": -0.51, "RPBE": 0.21, "ωB97M-V": -0.63}], "agreement": {"margin": 0.03, "all methods but RPBE": {"on_each_member's_sign": {"agree": 4, "disagree": 0}, "on_each_pair's_order": {"agree": 5, "disagree": 0, "too_close_to_tell": 1}}, "all methods": {"on_each_member's_sign": {"agree": 0, "disagree": 4}, "on_each_pair's_order": {"agree": 0, "disagree": 5, "too_close_to_tell": 1}}, "HSE06-D3(BJ) against r²SCAN+rVV10": {"on_each_member's_sign": {"agree": 4, "disagree": 0}, "on_each_pair's_order": {"agree": 6, "disagree": 0}, "mean_difference": -0.045, "mean_absolute_difference_as_percent_of_the_mean_size": 7.2, "mean_absolute_difference_in_changes_between_members_as_percent_of_their_mean_size": 20.4}, "rev-vdW-DF2 against r²SCAN+rVV10": {"on_each_member's_sign": {"agree": 4, "disagree": 0}, "on_each_pair's_order": {"agree": 6, "disagree": 0}, "mean_difference": 0.152, "mean_absolute_difference_as_percent_of_the_mean_size": 20.0, "mean_absolute_difference_in_changes_between_members_as_percent_of_their_mean_size": 46.9}, "ωB97M-V against r²SCAN+rVV10": {"on_each_member's_sign": {"agree": 4, "disagree": 0}, "on_each_pair's_order": {"agree": 5, "disagree": 0, "too_close_to_tell": 1}, "mean_difference": -0.0125, "mean_absolute_difference_as_percent_of_the_mean_size": 3.6, "mean_absolute_difference_in_changes_between_members_as_percent_of_their_mean_size": 15.6}, "RPBE against r²SCAN+rVV10": {"on_each_member's_sign": {"agree": 0, "disagree": 4}, "on_each_pair's_order": {"agree": 1, "disagree": 5}, "mean_difference": 1.05, "mean_absolute_difference_as_percent_of_the_mean_size": 137.7, "mean_absolute_difference_in_changes_between_members_as_percent_of_their_mean_size": 167.3}}}, {"quantity": "the reaction energy, in eV", "methods_and_checks": ["Plane-wave PAW DFT on slabs in the DFT code, with no zero-point terms. A learned potential proposed the structures, r²SCAN+rVV10 converged them, and any other method is a single point on those. This sort of step hasn't been checked against measurements. Where 17 of our saddles' energies from the gas were set against experiments, mostly for small molecules on silicon and metals, r²SCAN+rVV10 was off by 0.38 eV on average (70% of their mean size), and too low in 16. On the same structures the error was 0.30 eV (55%) in rev-vdW-DF2, 0.28 eV (51%) in RPBE. RPBE has no dispersion term, so can put a state that dispersion binds, as it does a large adsorbed molecule, far too high. The methods' agreement is therefore also counted without it."], "members": [{"member": "hydroxylated monoclinic HfO₂(-111), with 2.3 terminal OH and 2.3 bridging OH per nm²", "note": "Its own record lists a doubt. ", "r²SCAN+rVV10": 0.16, "HSE06-D3(BJ)": 0.08, "rev-vdW-DF2": 0.45, "RPBE": 1.52, "ωB97M-V": -0.07}, {"member": "hydroxylated α-Al₂O₃(0001), with 15.3 bridging OH per nm²", "note": "Its own record lists a doubt. Its path starts with a bond already parted, so its barrier may be only a later part's. Its largest rise ends at a product far above its lowest.", "r²SCAN+rVV10": 0.58, "HSE06-D3(BJ)": 0.47, "rev-vdW-DF2": 0.7, "RPBE": 1.74, "ωB97M-V": 0.28}, {"member": "α-cristobalite SiO₂(101) with 4.9 single silanols per nm²", "r²SCAN+rVV10": 0.74, "HSE06-D3(BJ)": 0.67, "rev-vdW-DF2": 0.84, "RPBE": 1.53, "ωB97M-V": 0.5}, {"member": "β-Si₃N₄(0001) with 6.0 NH₂ and 6.0 NH per nm²", "note": "Its own record lists a doubt. In RPBE another of its products lies lower.", "r²SCAN+rVV10": 0.39, "HSE06-D3(BJ)": 0.28, "rev-vdW-DF2": 0.5, "RPBE": 1.55, "ωB97M-V": 0.13}], "agreement": {"margin": 0.03, "all methods but RPBE": {"on_each_member's_sign": {"agree": 3, "disagree": 1}, "on_each_pair's_order": {"agree": 6, "disagree": 0}}, "all methods": {"on_each_member's_sign": {"agree": 3, "disagree": 1}, "on_each_pair's_order": {"agree": 2, "disagree": 1, "too_close_to_tell": 3}}, "HSE06-D3(BJ) against r²SCAN+rVV10": {"on_each_member's_sign": {"agree": 4, "disagree": 0}, "on_each_pair's_order": {"agree": 6, "disagree": 0}, "mean_difference": -0.0925, "mean_absolute_difference_as_percent_of_the_mean_size": 19.8, "mean_absolute_difference_in_changes_between_members_as_percent_of_their_mean_size": 7.8}, "rev-vdW-DF2 against r²SCAN+rVV10": {"on_each_member's_sign": {"agree": 4, "disagree": 0}, "on_each_pair's_order": {"agree": 6, "disagree": 0}, "mean_difference": 0.155, "mean_absolute_difference_as_percent_of_the_mean_size": 33.2, "mean_absolute_difference_in_changes_between_members_as_percent_of_their_mean_size": 30.1}, "ωB97M-V against r²SCAN+rVV10": {"on_each_member's_sign": {"agree": 3, "disagree": 1}, "on_each_pair's_order": {"agree": 6, "disagree": 0}, "mean_difference": -0.258, "mean_absolute_difference_as_percent_of_the_mean_size": 55.1, "mean_absolute_difference_in_changes_between_members_as_percent_of_their_mean_size": 11.9}, "RPBE against r²SCAN+rVV10": {"on_each_member's_sign": {"agree": 4, "disagree": 0}, "on_each_pair's_order": {"agree": 2, "disagree": 1, "too_close_to_tell": 3}, "mean_difference": 1.12, "mean_absolute_difference_as_percent_of_the_mean_size": 239.0, "mean_absolute_difference_in_changes_between_members_as_percent_of_their_mean_size": 88.6}}}]}